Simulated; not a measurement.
{"formula": "Au2ZnSn2", "space_group": "P2_1/m", "property": "electric field gradients and quadrupole couplings", "method": {"name": "r²SCAN", "program": "dft", "known_error": "These runs use's own PAW data, which differ from the ground state's."}, "notes": ["The gradients are for atoms at rest. Vzz is the tensor's principal value of largest size. A coupling is the size of eQVzz/h, for the isotope's tabulated quadrupole moment Q (Stone, IAEA, INDC(NDS)-0833, 2021). A site's number counts its element's sites in the structure's order.", "Spin–orbit coupling is left out, which can move the gradients at and beside Au and Sn. In our tests it moved some heavy elements' by next to nothing, and Bi's in Bi₂Se₃ by over half."], "caution": "Some of these results are doubtful; see the notes after them.", "structure": {"cell": {"a": 5.831, "b": 4.111, "c": 8.783, "beta": 92.19}, "sites": [["Au", "2e", 0.0647, 0.25, 0.2323], ["Au", "2e", 0.2831, 0.25, 0.6622], ["Zn", "2e", 0.0876, 0.25, 0.9311], ["Sn", "2e", 0.5222, 0.25, 0.1428], ["Sn", "2e", 0.7437, 0.25, 0.57]], "relaxed_in": "r²SCAN", "starting_structure": "a calculated one from the Alexandria database"}, "values": {"sites": {"Au1": {"Vzz_1e21_V_per_m2": 5.13, "asymmetry": 0.76, "Vzz_axis": "towards a neighbouring Sn", "isotope": "197Au", "quadrupole_coupling_size_MHz": 67.9, "highest_NQR_line_MHz": 37.1}, "Au2": {"Vzz_1e21_V_per_m2": -5.46, "asymmetry": 0.69, "Vzz_axis": "at 16° to its shortest bond (to Zn)", "isotope": "197Au", "quadrupole_coupling_size_MHz": 72.2, "highest_NQR_line_MHz": 38.8}, "Zn": {"Vzz_1e21_V_per_m2": 6.28, "asymmetry": 0.36, "isotope": "67Zn", "quadrupole_coupling_size_MHz": 18.5, "highest_NQR_line_MHz": 5.42}, "Sn1": {"Vzz_1e21_V_per_m2": -1.53, "asymmetry": 0.3}, "Sn2": {"Vzz_1e21_V_per_m2": 6.29, "asymmetry": 0.49}}}, "ground_state": {"method": "r²SCAN", "program": "dft", "energy_above_hull_meV_per_atom": 80, "magnetic_order": "none"}, "notes_on_the_results": {"notes": ["By Löwdin's projections in the DFT code, Au1's d orbitals hold 9.69 electrons, and dxy + dx²−y² − (dxz + dyz)/2 − dz² is 0.00, with z along the axis of Vzz; Au2's d orbitals hold 9.64 electrons, and dxy + dx²−y² − (dxz + dyz)/2 − dz² is 0.00, with z along the axis of Vzz. These counts move charge from anions to cations, so they compare only between sites with like neighbours, and to about 0.03 electron. A positive imbalance makes Vzz more positive, but uneven p orbitals, which aren't counted, often outweigh it.", "The gradient at Au1 and Au2 is less sure than the known error says. Those of linear gold(I) were 11 to 38% too small, and those of square-planar gold(III) up to 1.9 mm/s off, most of all where the measured one is near zero.", "At Zn, Sn1 and Sn2, a coarser mesh of k-points may change the gradient by up to a quarter, or by 0.04 × 10²¹ V/m² where it is small."]}, "run_times": {"this_property": ["r²SCAN single point with electric field gradients (10 atoms, 1,960 k-points): 42 s on 16 vCPUs (Intel Xeon).", "r²SCAN single point with electric field gradients on a coarser k-mesh as a check (10 atoms, 880 k-points): 2.6 min on 4 vCPUs (Intel Xeon).", "r²SCAN single point (10 atoms, 384 k-points): 18 s on 16 vCPUs (AMD EPYC).", "Together these used 26 vCPU-minutes."]}}